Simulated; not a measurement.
{"material": "amorphous Si₉₁O₉ at 2.358 g/cm³", "family": "covalent amorphous films", "design": {"base": "Si", "second": "O", "second_percent": 9, "third": null, "third_percent": 0, "fourth": null, "fourth_percent": 0, "packing": 100}, "nominal_atomic_percent": {"O": 9.0, "Si": 91.0}, "method": "One cell of this glass, which learned potentials quenched from the melt and DFT then relaxed. One cell's values scatter about the glass's. Springs hindered gas molecules from forming while it was hot, and where there is Si they also hinder any O from bonding to C or H. The density is an input. So fast a quench leaves far more dangling bonds than a real film has, and the composition may really crystallise or unmix. VASP then calculated the cells in r²SCAN+rVV10 at one k-point, without spin. A cell counts as relaxed if no force is over 0.15 eV/Å. A learned potential proposes how the ions follow a strain or a field, and directions in which it slides are pinned. That can leave one cell's modulus a fifth too high. The moduli are Voigt's averages, an upper bound. Neighbours are counted within 0.4 Å of the sum of their covalent radii but not across four-membered rings, and their means are over the atoms other than hydrogen. The mean bond length averages each kind of bond's median, and leaves out bonds to hydrogen. The formation energy is from the elements' crystals and molecules, whose runs had their own cutoff and k-meshes, with no correction. The electrons' responses are plain r²SCAN's. The spectrum is of independent electrons on a finer mesh, with the empty bands raised by HSE06's shift. The index is at 633 nm, from ε∞ in a finite field, with that spectrum's dispersion. A defect's absorption can pull a cell's index below √ε∞.", "check_against_measurements": {"summary": "Against measurements on deposited films, at their measured densities, this method's mean error, and its root-mean-square error in a change, were: Young's modulus 15% high and 31% (9 cases, and 4 with no value); index 31% high and 76% (10 cases, and 7 with no value); dielectric constant κ 4% low and 23% (13 cases, and 1 with no value). Over amorphous materials of all sorts, they were 1% high and 2% for 50 bond lengths, and 1% high and 13% for 53 coordination numbers. The index did no better than predicting no change. No formation energy or thermal conductivity was compared.", "properties": {"Young's modulus": {"bar": "missed, with an error in a change of 31%, against a bar of 22% and 143% for predicting no change", "least_change_taken_as_resolved": "37%"}, "dielectric constant κ": {"bar": "missed, with an error in a change of 23%, against a bar of 15% and 40% for predicting no change", "least_change_taken_as_resolved": "27%"}, "mean bond length": {"bar": "missed, with an error in a change of 2.7% among films, against a bar of 2% and 22% for predicting no change", "least_change_taken_as_resolved": "4%"}, "mean coordination number": {"bar": "missed, with an error in a change of 13% (15% among films), against a bar of 10% and 69% for predicting no change", "least_change_taken_as_resolved": "17%"}}, "failed": {"refractive index": "an error in a change of 76%, against a bar of 3.5% and 18% for predicting no change"}}, "atoms_in_the_cell": {"O": 9, "Si": 91}, "density_g_per_cm3": 2.358, "youngs_modulus_gpa": 118.46, "mean_coordination": 3.76, "mean_bond_length_angstrom": 2.282, "formation_energy_ev_per_atom": -0.138, "pressure_gpa": 1.12, "bulk_modulus_gpa": 79.084, "shear_modulus_gpa": 47.37, "hse06_gap_between_levels_at_gamma_ev": 0.157, "failures": ["It gave no response to a field. Its gap in r²SCAN is under 0.25 eV, which is too narrow for a finite field."], "structure_from_the_learned_potential": {"cubic_cell_side_angstrom": 12.388, "positions_angstrom": {"O": [[12.1, 8.46, 7.162], [12.03, 2.533, 8.216], [10.361, 10.388, 6.861], [8.164, 11.94, 7.351], [10.176, 10.394, 3.667], [9.636, 12.382, 5.272], [10.01, 2.526, 6.457], [9.564, 2.465, 8.979], [10.632, 0.361, 7.75]], "Si": [[10.368, 7.776, 1.236], [4.443, 2.627, 10.321], [9.842, 5.62, 0.494], [4.198, 7.095, 11.829], [0.288, 5.799, 10.158], [5.887, 9.908, 4.449], [7.752, 2.397, 11.169], [7.624, 9.08, 5.794], [7.48, 5.503, 0.728], [7.251, 9.149, 2.631], [3.828, 4.924, 6.458], [9.927, 0.758, 2.108], [7.502, 8.835, 11.278], [0.885, 3.133, 7.284], [7.496, 0.089, 11.728], [2.6, 2.321, 0.677], [5.747, 7.448, 8.334], [2.7, 11.227, 11.106], [1.013, 5.801, 1.168], [1.273, 0.903, 1.824], [6.475, 6.715, 11.457], [4.367, 8.205, 4.822], [11.675, 2.053, 1.236], [10.47, 5.185, 10.67], [5.539, 12.145, 5.056], [8.14, 5.902, 3.71], [9.672, 11.849, 6.796], [6.625, 0.152, 7.14], [8.976, 8.677, 9.509], [1.052, 11.555, 7.079], [11.38, 11.553, 11.5], [8.69, 3.516, 6.249], [2.28, 9.312, 9.695], [1.723, 1.201, 4.12], [11.126, 6.164, 5.233], [2.989, 0.843, 9.796], [5.76, 0.127, 0.976], [4.281, 7.277, 2.734], [2.475, 5.795, 2.982], [2.325, 8.699, 5.726], [6.869, 5.684, 9.418], [9.121, 9.206, 4.079], [3.595, 1.054, 5.602], [6.881, 3.245, 0.795], [9.932, 2.891, 10.546], [11.546, 4.389, 1.668], [2.243, 1.142, 7.584], [2.899, 10.164, 7.567], [1.562, 9.457, 1.641], [11.745, 9.96, 7.692], [5.335, 6.652, 6.216], [9.129, 6.325, 9.112], [3.789, 7.547, 9.599], [11.673, 1.543, 11.342], [1.497, 2.233, 10.945], [6.175, 10.72, 10.721], [10.047, 7.237, 3.498], [4.87, 2.106, 0.15], [5.43, 10.889, 8.424], [8.035, 2.076, 2.529], [0.477, 11.76, 4.789], [3.02, 5.198, 0.084], [6.455, 3.325, 9.373], [9.345, 5.727, 6.856], [8.681, 9.447, 0.799], [0.356, 8.142, 10.586], [7.186, 9.295, 8.046], [3.029, 5.556, 8.581], [10.583, 1.974, 7.846], [1.443, 9.873, 3.93], [3.532, 3.948, 2.048], [5.369, 3.244, 3.358], [6.053, 1.013, 3.149], [2.581, 4.213, 10.422], [0.722, 3.187, 4.936], [1.011, 11.375, 0.403], [6.563, 6.874, 2.38], [0.826, 5.461, 7.932], [1.906, 5.239, 5.135], [4.569, 10.75, 0.036], [7.58, 6.74, 5.749], [10.6, 11.927, 4.016], [4.893, 3.027, 5.695], [11.105, 9.717, 9.915], [3.759, 8.779, 1.012], [11.201, 4.159, 3.981], [9.429, 11.619, 0.384], [0.52, 7.183, 6.367], [8.843, 3.711, 3.963], [0.211, 7.917, 0.564], [6.706, 2.541, 7.164]]}}, "structure_relaxed_by_dft": {"cubic_cell_side_angstrom": 12.388, "positions_angstrom": {"O": [[12.123, 8.478, 7.187], [12.047, 2.508, 8.214], [10.363, 10.384, 6.83], [8.149, 11.909, 7.38], [10.177, 10.418, 3.645], [9.571, 12.38, 5.262], [10.036, 2.533, 6.455], [9.586, 2.453, 8.981], [10.617, 0.347, 7.731]], "Si": [[10.356, 7.792, 1.242], [4.563, 2.484, 10.328], [9.823, 5.632, 0.532], [4.201, 7.095, 11.853], [0.031, 5.983, 9.992], [5.866, 9.921, 4.449], [7.763, 2.386, 11.185], [7.618, 9.128, 5.787], [7.467, 5.508, 0.716], [7.247, 9.132, 2.643], [3.843, 4.921, 6.464], [9.947, 0.77, 2.085], [7.488, 8.827, 11.268], [0.902, 3.097, 7.286], [7.487, 0.08, 11.725], [2.638, 2.278, 0.655], [5.711, 7.459, 8.325], [2.705, 11.214, 11.136], [1.007, 5.794, 1.13], [1.299, 0.881, 1.816], [6.473, 6.699, 11.434], [4.368, 8.193, 4.81], [11.709, 2.054, 1.239], [10.371, 5.186, 10.706], [5.541, 12.152, 5.056], [8.144, 5.94, 3.73], [9.643, 11.836, 6.785], [6.614, 0.132, 7.134], [8.954, 8.704, 9.491], [1.037, 11.559, 7.074], [11.372, 11.587, 11.49], [8.695, 3.498, 6.239], [2.285, 9.308, 9.731], [1.753, 1.197, 4.1], [11.138, 6.186, 5.253], [2.995, 0.791, 9.804], [5.801, 0.09, 1.038], [4.281, 7.252, 2.728], [2.442, 5.818, 2.98], [2.337, 8.679, 5.716], [6.838, 5.69, 9.38], [9.125, 9.231, 4.081], [3.607, 1.038, 5.601], [6.895, 3.248, 0.812], [9.934, 2.882, 10.55], [11.551, 4.385, 1.68], [2.266, 1.111, 7.588], [2.885, 10.134, 7.59], [1.555, 9.445, 1.64], [11.736, 9.983, 7.692], [5.339, 6.653, 6.205], [9.107, 6.35, 9.076], [3.779, 7.531, 9.618], [11.702, 1.577, 11.336], [1.529, 2.244, 10.912], [6.149, 10.713, 10.726], [10.07, 7.263, 3.515], [4.924, 2.049, 0.18], [5.388, 10.893, 8.421], [8.073, 2.089, 2.542], [0.435, 11.803, 4.789], [3.02, 5.183, 0.048], [6.515, 3.318, 9.359], [9.342, 5.72, 6.845], [8.644, 9.449, 0.799], [0.29, 8.25, 10.568], [7.156, 9.291, 8.035], [3.063, 5.52, 8.617], [10.594, 1.958, 7.842], [1.444, 9.903, 3.933], [3.465, 3.936, 2.064], [5.335, 3.289, 3.389], [6.09, 1.052, 3.18], [2.828, 4.082, 10.399], [0.72, 3.151, 4.945], [0.984, 11.361, 0.396], [6.561, 6.863, 2.38], [0.89, 5.443, 7.919], [1.915, 5.228, 5.152], [4.584, 10.743, 0.076], [7.59, 6.778, 5.764], [10.572, 11.96, 4.016], [4.895, 3.007, 5.723], [11.047, 9.802, 9.904], [3.761, 8.778, 1.034], [11.223, 4.179, 4.003], [9.427, 11.618, 0.379], [0.528, 7.206, 6.385], [8.851, 3.748, 3.959], [0.193, 7.917, 0.536], [6.735, 2.508, 7.167]]}}, "run_times": ["melt and quenches on learned NEPs in LAMMPS, and an anneal on PET-MAD-S 1.6, 6 runs (100 atoms): 3,847 to 5,783 s each on 4 vCPUs (AMD EPYC).", "r²SCAN+rVV10 relaxation in VASP, 6 runs (100 atoms): 379 to 1,628 s each on 16 vCPUs (AMD EPYC, Intel Xeon).", "r²SCAN response to a field in VASP (100 atoms): 2,830 s on 16 vCPUs (AMD EPYC).", "r²SCAN+rVV10 force constants in VASP (100 atoms): 1,842 s on 16 vCPUs (AMD EPYC).", "r²SCAN+rVV10 elastic constants in VASP, 6 runs (100 atoms): 946 to 4,156 s each on 16 vCPUs (AMD EPYC, Intel Xeon).", "HSE06 levels in VASP, 4 runs (100 atoms): 113 to 940 s each on 16 vCPUs (AMD EPYC, Intel Xeon).", "r²SCAN optical spectrum in VASP, 4 runs (100 atoms): 580 to 1,280 s each on 16 vCPUs (AMD EPYC, Intel Xeon).", "r²SCAN response to a field in VASP, with no result, 3 runs: 105 to 154 s each on 16 vCPUs (AMD EPYC)."]}